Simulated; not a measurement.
{"formula": "Na3Li(SO4)2·6H2O", "space_group": "R3c", "property": "relaxed structure and ground state", "method": {"name": "RPBE", "program": "dft", "in_general": "The crystal is relaxed with density functional theory in a plane-wave PAW code, using RPBE, a GGA functional, with spin. DFT starts from a learned potential's guess (PET-MAD or PET-OMat) where that lies near the starting structure, and from the starting structure too where the guess goes far. A few collinear magnetic orders are tried wherever a moment survives, and the relaxation keeps the starting symmetry unless such an order lowers it. All this is at 0 K, for perfectly ordered crystals, without zero-point energy, spin–orbit coupling, a Hubbard U or long-range dispersion forces."}, "values": {"volume_Å3_per_atom": 10.95, "density_g_per_cm3": 1.78, "formation_energy_eV_per_atom": -1.26, "band_gap_eV": 4.94, "least_direct_gap_eV": 4.94, "magnetic_order": "none"}, "structure": {"cell": {"a": 8.772, "c": 31.54}, "sites": [["Na", "18b", 0.0235, 0.2691, 0], ["Li", "6a", 0, 0, 0.2558], ["H", "18b", -0.0111, 0.3169, 0.875], ["H", "18b", 0.0445, 0.4344, 0.4555], ["H", "18b", 0.1085, 0.3388, 0.4246], ["H", "18b", 0.1503, 0.4641, 0.2374], ["S", "6a", 0, 0, 0.1463], ["S", "6a", 0, 0, 0.4005], ["O", "6a", 0, 0, 0.1933], ["O", "6a", 0, 0, 0.448], ["O", "18b", 0.0662, 0.1847, 0.384], ["O", "18b", 0.1195, 0.4353, 0.2073], ["O", "18b", 0.1504, 0.4314, 0.4468], ["O", "18b", 0.193, 0.4894, 0.2964]], "relaxed_in": "RPBE", "starting_structure": "a calculated one from the Open Quantum Materials Database", "before_relaxation": {"space_group": "R3c", "cell": {"a": 8.251, "c": 29.656}, "sites": [["Na", "18b", 0.03, 0.2608, 0], ["Li", "6a", 0, 0, 0.2619], ["H", "18b", 0.0055, 0.3261, 0.8746], ["H", "18b", 0.0327, 0.4371, 0.4593], ["H", "18b", 0.0995, 0.3383, 0.4242], ["H", "18b", 0.1503, 0.4543, 0.2407], ["S", "6a", 0, 0, 0.1489], ["S", "6a", 0, 0, 0.3978], ["O", "6a", 0, 0, 0.198], ["O", "6a", 0, 0, 0.4479], ["O", "18b", 0.0655, 0.1936, 0.3806], ["O", "18b", 0.121, 0.4247, 0.2082], ["O", "18b", 0.1422, 0.4257, 0.4503], ["O", "18b", 0.1828, 0.4827, 0.2978]]}}, "notes_on_the_results": {"notes": ["Relaxed Na₃Li(SO₄)₂·6H₂O: space group R3c, 64 atoms in the primitive cell, 10.95 Å³ per atom, 1.78 g/cm³", "Neighbours: Na has 6 O at 2.45 to 2.80 Å [NaO₆ octahedron, uneven bonds, angles 76 to 106°]. Li has 4 O (1 at 1.97 and 3 at 2.03 Å) [LiO₄ tetrahedron]. H1 has 1 O at 0.98 Å, and faces 1 O at 2.01 Å (O–H···O 164°). H2, H3 and H4 have 1 O at 0.98 to 0.99 Å, and face 1 O at 1.76 to 1.97 Å (O–H···O 168 to 173°). S1 and S2 have 4 O at 1.48 to 1.51 Å. O1 has 1 S at 1.48 Å and 1 Li at 1.97 Å. O2 has 1 S at 1.50 Å and 3 Na at 2.80 Å. O3 and O6 have 1 S at 1.51 Å and 1 Na at 2.45 to 2.66 Å. O4 has 2 H at 0.98 and 0.99 Å (103° apart) and 2 Na at 2.47 and 2.50 Å (Na–O–Na 104°). O5 has 2 H at 0.98 and 0.99 Å (105° apart), 1 Li at 2.03 Å and 1 Na at 2.59 Å. The shortest Na–Na distance is 3.92 Å.", "Formation energy: −1.260 eV per atom, from bcc Na (space group Im-3m), bcc Li (space group Im-3m), H₂ molecules, orthorhombic S₈ (space group Fddd) and O₂ molecules.", "Magnetism: no moments survive from a start with parallel spins.", "Band gap (RPBE): 4.94 eV, direct, at Γ."]}, "run_times": {"this_calculation": ["The learned potential PET-MAD, first guess at the structure, which DFT may not use (64 atoms): 16 s on 4 vCPUs (Intel Xeon).", "RPBE single point, 2 runs (64 atoms): 10 s (25 k-points, spin-polarised) and 28 s (108 k-points) on 16 vCPUs.", "RPBE relaxation (64 atoms, 25 k-points, 9 steps): 16 s on 16 vCPUs (AMD EPYC).", "RPBE single point with band energies (64 atoms, 16 k-points, bands at 26 k-points): 15 s on 16 vCPUs (AMD EPYC).", "RPBE single point with band energies (64 atoms, 16 k-points, bands at 4 k-points): 16 s on 4 vCPUs (AMD EPYC).", "Together these used 21 vCPU-minutes."]}}